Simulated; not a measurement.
{"formula": "Hf6Co5Pt", "space_group": "Cmmm", "property": "magnetocrystalline anisotropy and orbital moments", "method": {"name": "r²SCAN with spin–orbit coupling, in the projected form, by second variation, summed by tetrahedra", "program": "dft", "known_error": "On 20 ferromagnetic metals in our tests, given their measured structures and orders, it had the measured easy direction for 16 and the anisotropy constant within a factor of two for 10, but another order can reverse its sign. r²SCAN has no unique form for spins that can tilt. On 60 random magnets with small cells, in the DFT code but with smearing, older PAW data and coarser k-meshes, the spin–orbit part in its multicollinear form, which we trust less, differed from the projected form's by a median of 21%, and had the other sign for 6. In the projected form, second variation came within 10% of self-consistent runs for 56 of the 58 of those that had both."}, "notes": ["The anisotropy field is 2K/M, the magnetic hardness is √(K/μ₀M²), and the bound on the energy product is for a coercivity as large as that field.", "With so heavy an element, second variation can be a third off a self-consistent result.", "The anisotropy is for 0 K, and includes the dipolar energy. We haven't tested the orbital moments against measurements.", "An element's sites are numbered as they come in the structure.", "The remaining notes are on the crystal's structure and ground state.", "r²SCAN puts the magnetic metals Cr, Fe and Co too low in energy beside many of their compounds, so one that has been made can seem unstable, most of all where that element is among its competing phases.", "r²SCAN can give a metal moments that are too large, or that the real one lacks, and can choose the wrong order."], "values": {"anisotropy_constant_MJ_per_m3": 0.4, "anisotropy_energy_meV_per_magnetic_atom": 0.098, "easy_axis": "b", "hard_axis": "c", "direction_is_clear_of_the_k_point_error": true, "anisotropy_field_T": 2.7, "magnetic_hardness_parameter": 1.93, "bound_on_the_energy_product_kJ_per_m3": 27, "spin_magnetisation_T": 0.37, "orbital_moments_μB": {"spins along b": {"Hf1": -0.022, "Hf2": -0.009, "Co1": 0.073, "Co2": 0.071, "Co3": 0.068, "Pt": 0.033}, "spins along a": {"Hf1": -0.006, "Hf2": -0.014, "Co1": 0.065, "Co2": 0.074, "Co3": 0.071, "Pt": 0.03}}}, "structure": {"cell": {"a": 4.518, "b": 13.549, "c": 6.422}, "sites": [["Hf", "4k", 0, 0, 0.2411], ["Hf", "8n", 0, 0.33, 0.2465], ["Co", "2b", 0.5, 0, 0], ["Co", "4i", 0, 0.1653, 0], ["Co", "4j", 0, 0.1667, 0.5], ["Pt", "2c", 0.5, 0, 0.5]], "relaxed_in": "r²SCAN", "starting_structure": "a calculated one from the Alexandria database"}, "ground_state": {"method": "r²SCAN", "program": "dft", "energy_above_hull_meV_per_atom": 40, "magnetic_order": "ferromagnetic"}, "notes_on_the_results": {"notes": ["Spin–orbit coupling is added to the collinear state by second variation. In r²SCAN the spin moments within atomic spheres are Hf1 −0.10, Hf2 −0.11, Co1 1.57, Co2 1.54, Co3 1.60, Pt 0.15 μB.", "The easiest direction is b. Spins along a cost 0.098 meV per magnetic atom more, and along c, the hardest, 0.147. The barrier between the first two is K = 0.40 MJ/m³, to within about 0.08 from the k-points and how they are summed.", "In meV per magnetic atom, the energy along a less that along b is made of +0.123 from spin–orbit coupling in second variation with smearing, −0.025 from removing the smearing and +0.000 from the dipolar fields between the atoms (without a sample's shape). Half the change in each element's spin–orbit energy is Hf +0.028, Co −0.003, Pt +0.101. That splits what two elements cause together equally between them, and would add up to the first part if second order were exact.", "Orbital moments are means over a site's atoms, projected on orthogonalised (Löwdin) atomic orbitals, in second variation, and positive where parallel to the atom's spin.", "The dipolar part is summed over the spin density of the run without spin–orbit coupling. It leaves out each atom's field on itself, taking an atom to be all the points that lie nearest to it.", "In its projected form, r²SCAN sees the spin density only along the direction that is being tested, so a tilt of the spins away from that direction has no exchange field.", "The finest k-mesh has 8,100 points. The directions' energies are summed on it by tetrahedra, which have no smearing but converge more slowly with the k-mesh. The density, the spin and orbital moments and the elements' shares have a Gaussian smearing of 0.1 eV. The PAW data and the cutoff, of 627 eV, are the defaults of the DFT code."]}, "run_times": {"this_property": ["r²SCAN single point (12 atoms, 300 k-points, spin-polarised): 64 s on 8 vCPUs (Intel Xeon).", "NumPy and SciPy, dipolar sum over the spin density: 5 s on 8 vCPUs (Intel Xeon).", "r²SCAN single point with force-theorem magnetic anisotropy, continued from the converged state, 2 runs (12 atoms, 300 k-points, spin-polarised): 6.8 min (2,400-point k-mesh for the non-self-consistent bands) and 15 min (8,100-point k-mesh for the non-self-consistent bands) on 8 vCPUs (Intel Xeon).", "Together these used 3.0 vCPU-hours."]}}